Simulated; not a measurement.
{"formula": "LaY3S6", "space_group": "P2_1/m", "property": "pair of antisites", "of": {"defect": "La and Y on each other's sites", "charge": 0}, "method": {"name": "r²SCAN supercell, relaxed in a fixed cell", "program": "dft", "known_error": "It wasn't checked against measurement; in our tests larger cells changed it by up to 0.52 eV, and may change it by more where the two atoms aren't neighbours or leave their sites."}, "notes": ["Two nearby atoms of unlike elements, from among La and Y, were exchanged in a supercell of 60 atoms that repeats every 11.1 Å, and all atoms were relaxed in the fixed cell.", "Only the neutral defect was calculated, though in a crystal with a gap a charged one may cost less.", "An element's sites are numbered in the order in which the structure lists them.", "The remaining notes are on the crystal's structure and ground state.", "The gap in r²SCAN is typically 20 to 30% too narrow, by our tests."], "structure": {"cell": {"a": 11.122, "b": 4.021, "c": 11.392, "beta": 108.75}, "sites": [["La", "2e", 0.0506, 0.25, 0.1949], ["Y", "2e", 0.1614, 0.25, 0.5876], ["Y", "2e", 0.4439, 0.25, 0.333], ["Y", "2e", 0.6794, 0.25, 0.0016], ["S", "2e", 0.1196, 0.25, 0.9628], ["S", "2e", 0.3938, 0.25, 0.5571], ["S", "2e", 0.4776, 0.25, 0.1109], ["S", "2e", 0.7315, 0.25, 0.7709], ["S", "2e", 0.8031, 0.25, 0.2514], ["S", "2e", 0.9179, 0.25, 0.5925]], "relaxed_in": "r²SCAN", "starting_structure": "a calculated one from the Materials Project"}, "values": {"energy_to_exchange_two_nearby_atoms_eV": 0.52}, "ground_state": {"method": "r²SCAN", "program": "dft", "energy_above_hull_meV_per_atom": 0, "magnetic_order": "none"}, "notes_on_the_results": {"notes": ["The cheapest pair is La–Y3 (4.01 Å), whose exchange takes 0.52 eV.", "The mean distance to the atoms that were nearest to each site goes from 3.03 to 2.96 Å with Y on La's site (8 S, which end at 2.84 to 3.09 Å) and from 2.82 to 2.91 Å with La on Y3's site (7 S, which end at 2.81 to 3.01 Å).", "The crystal's gap in r²SCAN is 1.42 eV, and the swap leaves no level deep in it, and no free electrons or holes.", "A learned potential (PET-OMat) gave DFT its first guesses, and found no other low minimum by pushing the atoms around this pair, leaving aside any in which it goes back. Also relaxed: La–Y2 (4.15 Å), 0.26 eV higher; La–Y1 (4.42 Å), 0.34 eV higher; La–Y1 (4.24 Å), 0.37 eV higher."]}, "run_times": {"this_property": ["The learned potential PET-OMat, relaxations of a supercell with an antisite pair (60 atoms, 4 defect positions): 35 s on 16 vCPUs (AMD EPYC).", "r²SCAN relaxation in a fixed cell, 5 runs (60 atoms, 6 k-points, 4 steps): 27 to 34 s each on 16 vCPUs (AMD EPYC), summing to 2.5 min.", "r²SCAN single point, 9 runs (60 atoms): from 34 s to 45 s (both of those: 6 k-points, spin-polarised) on 16 vCPUs, summing to 5.8 min.", "r²SCAN single point, 2 runs (20 atoms): 12 s (18 k-points) and 16 s (36 k-points) on 4 vCPUs (AMD EPYC).", "Together these used 2.4 vCPU-hours.", "Its runs, timed or not, include those on the perfect crystal."]}}